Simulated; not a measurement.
{"formula": "PdSe2", "space_group": "Pa-3", "property": "lattice thermal conductivity", "of": {"temperature_K": 600}, "method": {"name": "the phonons' Boltzmann equation with three-phonon, four-phonon and isotope scattering but none by electrons, and wave-like tunnelling between branches, on forces from r²SCAN", "program": "The DFT code, phono3py 4.13 and FourPhonon 1.3, with our own scripts for the force constants", "known_error": "In our tests near 300 K, some in PBEsol, crystals that were too anharmonic for this method or had imaginary modes came out at 0.3 to 4 times the measured value."}, "notes": ["In r²SCAN the crystal has no gap, or one of under 0.1 eV. Heat that electrons carry, which is most of a good metal's, is left out, and so is their scattering of phonons. In our test, InAs, InSb and black phosphorus, whose calculated gaps are under 0.1 eV, came within 13% of their measured conductivities. Cu, TiC and θ-TaN came within 15% of the lattice's part in published calculations that have that scattering, but W was 4 times as high. Al was about 2 to 3.5 times as high as published even without it. TiN, HfN, TaC and NbC, which were checked for their high values, were 4 to 9 times as high as published lattice parts.", "The supercells' electrons are smeared by 0.2 eV, which weakens any anomaly that comes from the Fermi surface.", "Wavevectors q are in the reciprocal axes of the conventional cell."], "caution": "Some of these results are doubtful; see the notes after them.", "values": {"conductivity_W_per_m_K": null}, "structure": {"cell": {"a": 6.237}, "sites": [["Pd", "4a", 0, 0, 0], ["Se", "8c", 0.3893, 0.3893, 0.3893]], "relaxed_in": "r²SCAN", "starting_structure": "a calculated one from the Materials Cloud three-dimensional crystals database, as copied in the data set Massive Atomic Diversity"}, "ground_state": {"method": "r²SCAN", "program": "dft", "energy_above_hull_meV_per_atom": 43, "magnetic_order": "none"}, "notes_on_the_results": {"notes": ["The conductivity isn't settled, since in displacements as large as thermal motion's at 600 K the cubic forces are 34.1% of the harmonic ones, and we trust force constants of the lattice at rest only up to 30%. Its phonons' widths are on average 5.8% of their frequencies. The fitted force constants give no imaginary phonon.", "The solution itself came to 1.30 W/(m K), as a mean over directions. That and the figures below may be far off, and count as no values. In our tests, crystals that were too anharmonic mostly came out at 0.4 to 0.9 times their measured conductivities, but CuI at 4 times. The force constants were fitted to the forces in 62 randomly displaced supercells, without the long-range forces of Born charges, which need a gap.", "The heat capacity is 2.03 MJ/(m³ K). In displacements as large as classical thermal motion's, the cubic forces are 34% of the harmonic ones. The strongest bonds set that figure, which says little of a loosely held atom. Over all the modes, most of which carry little heat, the phonons' widths are on average 5.8% of their frequencies, and would be 3.6% without four-phonon scattering. Four-phonon collisions make 14% of the scattering of those that carry the heat.", "Half of the heat is carried by phonons below 57 cm⁻¹, and nine tenths below 112, in a spectrum that reaches 234 and whose widest gap runs from 174 to 212. Half is carried by free paths of over 3.4 nm, in modes that hold 4.2% of the heat capacity. Half is carried by phonons that are faster than 1.8 km/s, and half by those that live longer than 1.9 ps. These medians follow whichever modes still carry the heat, so more scattering can raise them.", "By frequency, in steps of 20 cm⁻¹ from zero, the shares of the heat are 9, 20, 23, 20, 12, 9 and 5%, with 2% above 140. By branch, counted from the lowest at each wavevector, the first 6 carry 16, 22, 20, 7, 5 and 3%, and the other 30 together 27%.", "These are the 8 modes with the largest shares of the heat on this mesh of 729 wavevectors, each with its number of equivalent wavevectors, its frequency, speed and lifetime, and their joint share: branch 3 at q = (1/9, 1/9, 0), ×12, 34 cm⁻¹, 3.9 km/s, 6.4 ps, 4.2%; branch 2 at q = (1/9, 1/9, 0), ×12, 17 cm⁻¹, 2.0 km/s, 20 ps, 3.3%; branch 1 at q = (1/9, 0, 0), ×6, 12 cm⁻¹, 1.9 km/s, 29 ps, 2.8%; branch 3 at q = (1/9, 0, 0), ×6, 23 cm⁻¹, 3.9 km/s, 6.6 ps, 2.5%; branch 3 at q = (1/9, 1/9, 1/9), ×8, 42 cm⁻¹, 3.9 km/s, 6.2 ps, 2.4%; branch 2 at q = (1/9, 0, 0), ×6, 12 cm⁻¹, 2.0 km/s, 23 ps, 2.3%; branch 3 at q = (2/9, 1/9, 1/9), ×24, 57 cm⁻¹, 3.5 km/s, 2.4 ps, 1.9%; branch 2 at q = (2/9, 1/9, 0), ×12, 26 cm⁻¹, 1.9 km/s, 11 ps, 1.3%. The modes nearest Γ also stand for the longer waves that the mesh misses, so their shares, and those of the lowest frequencies, depend on the mesh.", "It would be 16% higher without four-phonon scattering, the same with one isotope of each element, and 1% lower by relaxation times, which treat every collision as resisting the flow. Tunnelling between modes gives 20% of it, or 0.26 W/(m K), which is left out of the shares of the heat above. Tunnelling isn't calculated again for any figure in grains, with one isotope or without four-phonon scattering. Our own correction for the longest sound waves, which phono3py's mesh samples poorly, gives 6% of the conductivity. In grains of 100 nm, whose walls scatter every phonon, it is 1.21 W/(m K), or 93% as much.", "At 600 K its phonons are strongly damped. Heat then also shifts their frequencies, which is left out, and can change the value by a third or more.", "A separate calculation of its harmonic spectrum, by frozen waves, found no imaginary mode at its own wavevectors.", "The remaining notes are on the crystal's structure and ground state.", "The crystal lies 43 meV per atom above another structure of this formula, a measured one (COD 1539273) in space group Pbca."]}, "run_times": {"this_property": ["Drawing of randomly displaced supercells: 1 s on 4 vCPUs (AMD EPYC).", "r²SCAN single point, 66 runs: from 20 s (36 atoms, 3×3×3 k-mesh) to 77 s (60 atoms, 48 k-points) on 16 vCPUs (AMD EPYC), summing to 48 min.", "phono3py and FourPhonon, phonon Boltzmann transport with three-phonon scattering and randomly sampled four-phonon processes, after a fit of force constants to given forces (12 atoms, 729 three-phonon q-points): 1.7 min on 16 vCPUs (AMD EPYC).", "Together these used 13 vCPU-hours."]}}